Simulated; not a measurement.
{"molecule": "WCl4(OH)", "what": "The cross section and rate for the ionisation of tetrachloro(hydroxo)tungsten by electrons, with its polarisability, in the gas", "formula": "HCl4OW", "ligands": {"OH": "hydroxo"}, "about": "Each species is calculated as one molecule in vacuum, in its lowest form found. Molecules are chosen to fill series, and some have never been made.", "series": ["The ions of MCl4(OH), in the gas", "The ions of WCl4X, in the gas", "The ions of WClₙ(OH), in the gas"], "method": {"structure": "The lowest form found of the neutral, a doublet, from starts that the learned potential OrbMol-v2 proposed. It was relaxed in ωB97X-D3(BJ), in PySCF.", "cross_section": "The binary-encounter-Bethe (BEB) model of Kim and Rudd (Phys. Rev. A 50, 3954), a formula with no fitted constant, on the binding and kinetic energies of Hartree–Fock orbitals from PySCF 2.15.1. Those are in def2-TZVP. The level with the largest share (89%) of the orbital that ωB97X-D3(BJ)'s ion lacks is moved to ωB97M-V's vertical ionisation energy, as is any that lies above that, and the others keep Hartree–Fock's energies, which are often too deep. The rates depend strongly on those levels, so they're rougher than the peak. It's the total over all the ions that a collision gives, but leaves out excitation followed by autoionisation. Orbitals of like energies are listed together. Atoms beyond Ne have that basis uncontracted, and SBKJC core potentials, after Huo and Kim (Chem. Phys. Lett. 319, 576). Ionisation from those cores is left out.", "on_G₀W₀'s_levels": "The same sum, on ωB97X-D3(BJ)'s orbitals in that basis, with their binding energies from PySCF's G₀W₀ (density-fitted, by analytic continuation), and with no level moved. Each estimates a band of the photoelectron spectrum, without spin–orbit coupling, though beyond about 20 eV a real band often breaks up into satellites. Levels that DFT puts deeper than 40 eV only keep DFT's energies, and are marked so. A level's make-up is Löwdin's, in the free atoms' orbitals. Each spin has levels of its own, which only roughly stand for the ion's multiplets.", "dipole_and_polarisability": "ωB97M-V without its VV10 term, in PySCF, with all electrons in x2c-TZVPPall and diffuse functions. The polarisability is the electronic part alone, from the dipole in small static fields."}, "checks_against_measurements": ["On 1 measured peak cross section of a transition metal's compound, BEB on Hartree–Fock's levels is off by 0.30 Å² (2.0%), but that is too few to judge. BEB on G₀W₀'s levels is off by 9.7%.", "The rates, and the cross sections away from the peak, aren't checked.", "On 23 measured first photoelectron bands of transition metals' compounds (mostly closed shells), G₀W₀ is off by a mean of 0.25 eV (2.6%) and at most 0.7 eV, which passes the limit of 5% that was set beforehand. Their deeper levels aren't checked.", "On 16 measured polarisabilities (of hydrides, halides, three metallocenes and OsO4), ωB97M-V is off by a mean of 0.31 Å³ (3.6%), which passes the limit of 6% that was set beforehand, as do its trends. It had no case like this one, so this counts as unchecked."], "vertical_ionisation_energy_eV": {"ωB97M-V": 8.9, "PBE0-D3(BJ)": 8.61, "r²SCAN-D4": 8.32, "B2GP-PLYP-D3(BJ)": 8.42, "CCSD(T)": 8.61}, "Hartree–Fock_orbitals_[binding_eV,kinetic_eV,electrons]": [[11.1, 41.3, 1, "moved to the ionisation energy"], [12.0, 25.5, 1], [12.4, 25.6, 3], [12.6, 25.0, 3], [12.9, 24.8, 1], [13.1, 29.5, 2], [13.6, 25.2, 2], [14.4, 23.7, 2], [14.8, 22.7, 3], [15.1, 34.6, 2], [15.8, 28.6, 2], [16.2, 24.1, 2], [16.9, 32.0, 1], [17.1, 46.9, 2], [17.5, 54.5, 2], [21.1, 52.9, 2], [29.5, 15.8, 4], [30.4, 15.7, 4], [38.0, 75.0, 2], [57.1, 50.4, 2], [59.2, 50.0, 4], [99.0, 36.9, 2], [561.8, 794.4, 2]], "BEB_cross_section_Å²": {"10 eV": 0.082, "12 eV": 0.234, "15 eV": 1.61, "20 eV": 5.62, "30 eV": 11.3, "50 eV": 16.1, "70 eV": 17.2, "100 eV": 16.8, "200 eV": 13.4, "500 eV": 7.89, "1000 eV": 4.79}, "its_peak": {"eV": 76, "Å²": 17.2}, "BEB_rate_coefficient_for_Maxwellian_electrons_m³_per_s": {"kT = 2 eV": {"value": 2.7e-16, "with_the_methods'_highest_and_lowest_ionisation_energies": [2.7e-16, 3.1e-16]}, "kT = 3 eV": {"value": 2.5e-15, "with_the_methods'_highest_and_lowest_ionisation_energies": [2.5e-15, 2.7e-15]}, "kT = 5 eV": {"value": 1.9e-14, "with_the_methods'_highest_and_lowest_ionisation_energies": [1.9e-14, 2e-14]}, "kT = 10 eV": {"value": 1.1e-13, "with_the_methods'_highest_and_lowest_ionisation_energies": [1.1e-13, 1.1e-13]}}, "on_G₀W₀'s_levels": {"G₀W₀_levels_[binding_eV,kinetic_eV,electrons,make-up]": [[8.7, 44.1, 1, "50% W 5d, 48% Cl 3p"], [11.2, 26.2, 2, "98% Cl 3p"], [11.5, 26.2, 3, "97% Cl 3p"], [11.8, 25.3, 3, "97% Cl 3p"], [12.0, 31.6, 2, "84% Cl 3p"], [12.5, 27.4, 2, "90% Cl 3p"], [13.3, 25.2, 3, "86% Cl 3p"], [13.5, 24.8, 1, "85% Cl 3p"], [13.6, 37.6, 2, "62% Cl 3p, 34% O 2p"], [13.7, 22.2, 1, "75% Cl 3p, 24% W 5d"], [14.3, 28.0, 2, "60% Cl 3p, 36% W 5d"], [14.4, 29.5, 1, "65% Cl 3p, 28% W 5d"], [14.7, 24.3, 2, "76% Cl 3p"], [15.0, 43.3, 2, "42% O 2p, 28% W 5d"], [15.2, 51.2, 2, "61% O 2p, 20% W 5d"], [18.9, 54.1, 2, "68% O 2p"], [24.7, 15.9, 4, "92% Cl 3s"], [25.5, 15.8, 4, "88% Cl 3s"], [32.3, 75.6, 2, "74% O 2s"], [52.0, 50.2, 3, "98% W 5p", "DFT's"], [52.8, 50.0, 3, "97% W 5p", "DFT's"], [88.2, 37.4, 2, "98% W 5s", "DFT's"], [525.2, 793.8, 2, "100% O 1s", "DFT's"]], "BEB_cross_section_Å²": {"10 eV": 0.0988, "12 eV": 0.453, "15 eV": 2.86, "20 eV": 7.85, "30 eV": 14.4, "50 eV": 19.4, "70 eV": 20.4, "100 eV": 19.7, "200 eV": 15.4, "500 eV": 8.97, "1000 eV": 5.41}, "its_peak": {"eV": 72, "Å²": 20.4}, "BEB_rate_coefficient_for_Maxwellian_electrons_m³_per_s": {"kT = 2 eV": 4.3e-16, "kT = 3 eV": 3.9e-15, "kT = 5 eV": 2.7e-14, "kT = 10 eV": 1.4e-13}, "agreement": "Its first level, at 8.69 eV, is 1% below ωB97M-V's vertical ionisation energy without its spin–orbit shift. Its peak is 18% above that on Hartree–Fock's levels, and its rate at kT = 3 eV is 53% above theirs."}, "in_ωB97M-V": {"dipole_moment_D": 1.7, "mean_polarisability_Å³": 16.6}, "atoms_in_ωB97X-D3(BJ)_Å": "W 0.000 0.000 0.000; Cl -1.614 1.139 -1.159; Cl -1.540 -0.955 1.320; Cl 0.857 1.911 0.800; Cl 1.675 -1.204 1.078; O 0.567 -0.760 -1.578; H 1.310 -1.375 -1.588", "run_times": ["ωB97X-D3(BJ) relaxations of a neutral species, with its vibrations, and its single points in four functionals and with spin–orbit coupling, and its ions at that structure, its Hartree–Fock orbitals and its dipole in small fields, in PySCF (7 atoms): 1,244 s on 8 vCPUs (AMD EPYC).", "ωB97X-D3(BJ) single points of a neutral and its cation, with the neutral's Hartree–Fock orbitals and G0W0 levels, in PySCF (7 atoms): 174 s on 8 vCPUs (AMD EPYC)."]}